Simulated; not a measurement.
{"formula": "Li2DySbS4", "space_group": "P2/m", "property": "band gap", "method": {"name": "HSE06, without phonons or spin–orbit coupling, but for the values that name the coupling", "program": "our DFT code", "known_error": "In our tests on six semiconductors with 4f electrons in the core, HSE06's gap was narrower than the measured one, mostly an edge of absorption, by 0.35 eV on average and by up to 0.6."}, "notes": ["Real 4f levels can lie within the gap, and absorb light below it.", "Coordinates of k are in the reciprocal axes of the conventional cell.", "The remaining notes are on the crystal's structure and ground state.", "Dy is calculated as trivalent, with its 4f electrons held in the core, so their moment and levels are left out. Its PAW file is pslibrary's, regenerated with an added f projector that was set by agreement with VASP.", "The ground state's values with spin–orbit coupling are our DFT code's without it, plus the changes that VASP finds in r²SCAN, since our DFT code can't add it with our PAW files that hold 4f electrons in the core."], "structure": {"cell": {"a": 6.588, "b": 3.891, "c": 6.791, "beta": 110.13}, "sites": [["Li", "1a", 0, 0, 0], ["Li", "1f", 0, 0.5, 0.5], ["Dy", "1e", 0.5, 0.5, 0], ["Sb", "1g", 0.5, 0, 0.5], ["S", "2m", 0.2504, 0, 0.7494], ["S", "2n", 0.2468, 0.5, 0.2462]], "relaxed_in": "r²SCAN", "starting_structure": "a calculated one from the Alexandria database"}, "values": {"band_gap_eV": 2.0, "gap_type": "indirect", "valence_top_at": "zone-boundary point k = (0, 0.5, 0)", "conduction_bottom_at": "zone-boundary point k = (0.5, 0, 0)", "least_direct_gap_eV": 2.43, "least_direct_gap_at": "zone-boundary point k = (0, 0, 0.5)", "band_gap_with_spin_orbit_eV": 1.95, "least_direct_gap_with_spin_orbit_eV": 2.38}, "ground_state": {"method": "r²SCAN", "program": "our DFT code", "energy_above_hull_meV_per_atom": 30, "band_gap_eV": 1.71, "band_gap_with_spin_orbit_eV": 1.66, "magnetic_order_without_4f_moments": "none"}, "notes_on_the_results": {"notes": ["The gap with spin–orbit coupling is HSE06's, less the 0.05 eV that the coupling takes from the gap in VASP's r²SCAN on this structure. That is only an estimate. The least direct gap with it is estimated in the same way. The coupling can't be added in our DFT code, since our PAW files with 4f electrons in the core are only scalar-relativistic."]}, "run_times": {"this_property": ["Our DFT code, HSE06 single point with band energies (8 atoms, 54 k-points, bands at 7 k-points): 57 s on 16 vCPUs (Intel Xeon)."]}}